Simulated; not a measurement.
{"formula": "Li2NpPuN4", "space_group": "I-4m2", "property": "magnetic ordering temperature, exchange couplings and magnons", "method": {"name": "r²SCAN linear response, with a classical Monte Carlo", "program": "The DFT code and UppASD 6.0.2", "known_error": "Our tests had too few crystals with such spins to give its error."}, "notes": ["These values belong to the calculated collinear order, which may well not be the real one, and another order would have others.", "Because of the f moments of Np and Pu, none of the figures below is given as a value.", "The spins are turned slightly, with all the electrons free to relax, and the energy is mapped on E = −Σ J e·e over pairs of unit vectors, so a positive J favours parallel spins.", "The response is on a k-mesh of 135 points, with 172 empty bands and a smearing of 0.05 eV.", "The Curie–Weiss temperature is much rougher than an ordering temperature, and can have the wrong sign where couplings compete.", "An element's sites are numbered as they come in the structure.", "The remaining notes are on the crystal's structure and ground state.", "A partly filled 5f shell has several states in r²SCAN, and a calculation can end in one that is up to 0.1 eV per atom above the lowest, with another gap and another ranking of the magnetic orders.", "The ground state's moments on neptunium and plutonium are the spins alone, without the orbital moments that spin–orbit coupling brings. The real moments on neptunium and plutonium, and their order, may be quite different, or they may vanish.", "r²SCAN puts the filled 5f levels of neptunium and plutonium too high and the empty ones too low, so the real gap may be much wider than r²SCAN's.", "The ground state's two gaps alone don't show whether spin–orbit coupling has inverted the bands.", "With spin–orbit coupling a gap in r²SCAN is usually too narrow, unless the bands are inverted, so it needn't be nearer the real one than the gap without.", "r²SCAN can choose the wrong magnetic order, or give one to a crystal that really has none."], "caution": "Some of these results are doubtful; see the notes after them.", "structure": {"cell": {"a": 4.355, "c": 10.967}, "sites": [["Li", "2a", 0, 0, 0], ["Li", "2c", 0, 0.5, 0.25], ["Np", "2b", 0, 0, 0.5], ["Pu", "2d", 0, 0.5, 0.75], ["N", "4e", 0, 0, 0.3035], ["N", "4f", 0, 0.5, 0.5303]], "relaxed_in": "r²SCAN", "starting_structure": "a calculated one from the Alexandria database"}, "values": {"curie_temperature_K": null}, "ground_state": {"method": "r²SCAN", "program": "dft", "energy_above_hull_meV_per_atom": 0, "magnetic_order": "ferromagnetic", "kind_of_order_is_decided_in_this_method": false}, "notes_on_the_results": {"notes": ["In this calculation it is an insulator, with a gap of 0.29 eV. That is judged on a k-mesh, between whose points so narrow a gap may close. Its spins are Np 1.20 and Pu 3.80 μB, with what they induce around them. The moments on N1 (0.15 μB) and N2 (0.14 μB) count as induced, and not as spins. Spin–orbit coupling is left out, and the functional describes the f moments of Np and Pu badly, so what follows may be far from the truth.", "The chief couplings in meV, each with the first atom's number of such neighbours: Np–Pu +16.6 (3 at 3.50 Å), +11.3 (1 at 3.50 Å), +0.16 to +0.27 (8 at 5.59 Å), −1.3 (1 at 7.08 Å), −0.7 (3 at 7.08 Å); Np–Np −5.5 (4 at 4.36 Å); Pu–Pu +9.1 (4 at 4.36 Å).", "All of one atom's couplings add up to: Np +37.6, Pu +97.4 meV. The model fades them out between 7 and 14 Å, and each sum is of the faded ones, though the chief couplings are given whole. Pairs that the crystal's symmetry relates have different couplings in this order, which no Heisenberg model on a rigid lattice would give. One cause may be that the order strains the cell, so that the pairs' lengths differ from those listed by up to 0.02 Å. The couplings are therefore averaged for all but the magnons, and then add up to: Np +37.6, Pu +97.4 meV.", "In the model this order is stable against every small turn, so no spiral, canting or other order lies lower.", "In a classical Monte Carlo (UppASD) it orders at 186 K, against 289 K in mean field. The Curie–Weiss temperature is +258 K for these classical spins.", "Magnons, by UppASD's linear spin-wave theory without anisotropy: their band is 130 meV wide, and the stiffness D of ħω = Dq² is 99 meV Å², the geometric mean of three principal values that run from 69 to 170. That is an exchange stiffness A of 1.9 pJ/m.", "With the same couplings, quantum spins that all had one S would have mean-field and Curie–Weiss temperatures (S + 1)/S times as large as these classical ones. But the model's moments differ in size, and if the real spins do too, no such factor holds.", "The remaining notes are on the crystal's structure and ground state.", "The magnetic order is undecided, since an order that lay near or below parallel spins in rougher runs has no final run on this structure.", "The gap depends on the magnetic order: on the k-points of the final runs in r²SCAN, an order with opposed spins at +12.9 meV per Np or Pu atom has a gap about 0.6 eV wider than the given order's.", "A distortion to a lower symmetry strains the crystal by up to 0.2% and shifts atoms by up to 0.01 Å, which is averaged out in the structure that is given."]}, "run_times": {"this_property": ["r²SCAN single point (16 atoms, 72 k-points, spin-polarised, light settings): 2.7 min on 4 vCPUs (Intel Xeon).", "r²SCAN single point with exchange couplings (16 atoms, 135 k-points, spin-polarised): 14 min on 16 vCPUs (Intel Xeon).", "UppASD, classical Heisenberg Monte Carlo temperature scan with the model's ground state and spin waves (4 spins and 456 couplings per cell, supercells of some thousands of spins): 24 s on 16 vCPUs (AMD EPYC).", "Together these used 4.0 vCPU-hours."]}}